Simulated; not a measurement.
{"formula": "AgCuIn2Te4", "space_group": "I-4", "property": "lattice thermal conductivity", "of": {"temperature_K": 600}, "method": {"name": "the phonons' Boltzmann equation with three-phonon, four-phonon and isotope scattering, and wave-like tunnelling between branches, on forces from r²SCAN+rVV10", "program": "The DFT code, phono3py 4.13 and FourPhonon 1.3, with our own scripts for the force constants", "known_error": "In our tests near 300 K, some in PBEsol, crystals that were too anharmonic for this method or had imaginary modes came out at 0.3 to 4 times the measured value."}, "notes": ["Ag and Cu are ordered here on sites with like surroundings, over which a real sample may mix them at random. The conductivity is the ordered model's. Scattering by disorder is left out, so the disordered alloy's may be several times lower, above all where it mixes unlike masses.", "An element's sites are numbered in the order in which the structure lists them.", "Wavevectors q are in the reciprocal axes of the conventional cell.", "The values leave out spin–orbit coupling.", "The remaining notes are on the crystal's structure and ground state.", "The ground state's two gaps alone don't show whether spin–orbit coupling has inverted the bands.", "r²SCAN+rVV10 puts Cu's and Ag's filled d levels too high, so such a compound's gap is typically 0.6 to 1.1 eV too narrow, and can close.", "With spin–orbit coupling a gap in r²SCAN+rVV10 is usually too narrow, unless the bands are inverted, so it needn't be nearer the real one than the gap without."], "caution": "Some of these results are doubtful; see the notes after them.", "values": {"conductivity_W_per_m_K": null}, "structure": {"cell": {"a": 6.316, "c": 12.662}, "sites": [["Ag", "2a", 0, 0, 0], ["Cu", "2c", 0, 0.5, 0.25], ["In", "2b", 0, 0, 0.5], ["In", "2d", 0, 0.5, 0.75], ["Te", "8g", 0.2304, 0.2637, 0.1308]], "relaxed_in": "r²SCAN+rVV10", "starting_structure": "a calculated one from the Materials Project"}, "ground_state": {"method": "r²SCAN+rVV10", "program": "dft", "energy_above_hull_meV_per_atom": 3, "magnetic_order": "none"}, "notes_on_the_results": {"notes": ["The conductivity isn't settled, since in displacements as large as thermal motion's at 600 K the cubic forces are 32.4% of the harmonic ones, and we trust force constants of the lattice at rest only up to 30%. Its phonons' widths are on average 6.1% of their frequencies. The fitted force constants give no imaginary phonon.", "The solution itself came to 1.33 W/(m K), as a mean over directions. That and the figures below may be far off, and count as no values. In our tests, crystals that were too anharmonic mostly came out at 0.4 to 0.9 times their measured conductivities, but CuI at 4 times. The force constants were fitted to the forces in 178 randomly displaced supercells, with Born charges found by perturbation theory with r²SCAN.", "By direction, the solution came to 1.34 W/(m K) in the plane of a and b, and 1.29 along c.", "The heat capacity is 1.30 MJ/(m³ K). In displacements as large as classical thermal motion's, the cubic forces are 32% of the harmonic ones. The strongest bonds set that figure, which says little of a loosely held atom. Over all the modes, most of which carry little heat, the phonons' widths are on average 6.1% of their frequencies, and would be 3.4% without four-phonon scattering. Four-phonon collisions make 36% of the scattering of those that carry the heat.", "Half of the heat is carried by phonons below 21 cm⁻¹, and nine tenths below 63, in a spectrum that reaches 181. Half is carried by free paths of over 46 nm, in modes that hold 0.49% of the heat capacity. Half is carried by phonons that are faster than 1.7 km/s, and half by those that live longer than 25 ps. These medians follow whichever modes still carry the heat, so more scattering can raise them.", "By frequency, in steps of 10 cm⁻¹ from zero, the shares of the heat are 19, 30, 21, 9, 6, 4, 3 and 3%, with 5% above 80. By branch, counted from the lowest at each wavevector, the first 6 carry 33, 28, 16, 2, 3 and 3%, and the other 18 together 15%.", "These are the 8 modes with the largest shares of the heat on this mesh of 1,210 wavevectors, each with its number of equivalent wavevectors, its frequency, speed and lifetime, and their joint share: branch 2 at q = (1/11, 0, 0), ×4, 9 cm⁻¹, 1.9 km/s, 170 ps, 4.8%; branch 3 at q = (1/11, 0, 0), ×4, 15 cm⁻¹, 3.2 km/s, 56 ps, 4.6%; branch 1 at q = (1/11, 0, 0), ×4, 9 cm⁻¹, 1.8 km/s, 160 ps, 4.2%; branch 2 at q = (1/11, 0, 1/5), ×8, 14 cm⁻¹, 1.9 km/s, 67 ps, 3.6%; branch 1 at q = (1/11, 0, 1/5), ×8, 9 cm⁻¹, 1.3 km/s, 140 ps, 3.4%; branch 3 at q = (1/11, 0, 1/5), ×8, 25 cm⁻¹, 3.3 km/s, 19 ps, 3.0%; branch 3 at q = (0, 0, 1/5), ×2, 17 cm⁻¹, 3.2 km/s, 56 ps, 2.6%; branch 1 at q = (0, 0, 1/5), ×2, 10 cm⁻¹, 1.8 km/s, 150 ps, 2.2%. The modes nearest Γ also stand for the longer waves that the mesh misses, so their shares, and those of the lowest frequencies, depend on the mesh. The four-phonon rates are sampled at random, so the lifetime and share of a mode that is scattered mostly that way can be far off.", "It would be 58% higher without four-phonon scattering, the same with one isotope of each element, and 1% lower by relaxation times, which treat every collision as resisting the flow. Tunnelling between modes gives 10% of it, or 0.13 W/(m K), which is left out of the shares of the heat above. Our own correction for the longest sound waves, which phono3py's mesh samples poorly, gives 14% of the conductivity. In grains of 100 nm, whose walls scatter every phonon, it is 0.87 W/(m K), or 65% as much. Of the heat in those grains, tunnelling aside, half is carried below 28 cm⁻¹ and nine tenths below 75, and the lowest three branches carry 64%. With the bulk crystal's tunnelling, the conductivity within such a grain is 0.90 W/(m K) along a, 0.90 along b and 0.83 along c. Tunnelling isn't calculated again for the mean values without four-phonon scattering, with one isotope of each element and in grains, but is held at 0.13 W/(m K).", "By the fitted force constants, the lowest optical mode at Γ is 37 cm⁻¹, moving the atoms mostly perpendicular to c, with 43% of its kinetic energy on Te, 31% on Ag, 16% on In (13% on In2) and 10% on Cu; and the lowest mode of the waves that double the cell, at q = (1/2, 1/2, 0), is 29 cm⁻¹, moving the atoms mostly perpendicular to c, with 47% of its kinetic energy on Te, 33% on Ag and 16% on In (14% on In1). Under 40 cm⁻¹ the fit can be off by tens of cm⁻¹, and can hide a weak instability.", "At 600 K its phonons are strongly damped. Heat then also shifts their frequencies, which is left out, and can change the value by a third or more.", "A separate calculation of its harmonic spectrum, by frozen waves, found no imaginary mode at its own wavevectors."]}, "run_times": {"this_property": ["Drawing of randomly displaced supercells: 1 s on 4 vCPUs (Intel Xeon).", "r²SCAN+rVV10 single point, 182 runs: from 12 s (24 atoms, 16 k-points) to 2.7 min (40 atoms, 60 k-points) on 16 vCPUs, summing to 83 min.", "r²SCAN DFPT permittivity and Born charges with their ground state (8 atoms, 144 k-points, further k-points of its own for the field's response): 2.1 min on 16 vCPUs (AMD EPYC).", "phono3py and FourPhonon, phonon Boltzmann transport with three-phonon scattering and randomly sampled four-phonon processes, after a fit of force constants to given forces (8 atoms, 1,210 three-phonon q-points): 4.2 min on 16 vCPUs (Intel Xeon).", "Together these used 24 vCPU-hours."]}}